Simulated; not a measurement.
{"formula": "La2B8O15", "space_group": "P2/c", "property": "orbital make-up of the electronic states", "method": {"name": "r²SCAN, with Löwdin's projections of the states", "program": "our DFT code", "known_error": "In our tests on 61 crystals, our DFT code and VASP agreed within 0.05 eV on a centre and 1 point on a share nine times in ten, but another choice of orbitals often changes a share by 10 to 60% of itself, and typically moves a centre by 0.1 eV, or by 0.3 for an early metal's d and 0.7 for a metal's p."}, "notes": ["Our DFT code projects the states on free atoms' orbitals, made orthogonal by Löwdin's method, and our own script averages over energy, so counts and shares are approximate.", "A shell's centre is the mean energy of the middle 80% of its filled states, over all its element's atoms, and its marks are the means around their 10% and 90% points. Its count includes its share of the bonds, so a formally empty shell has one too.", "What a shell has below the lowest energy that is counted, as in the 2s bands of N, O and F, is left out, so its count can be short.", "Energies are from the valence-band top, and states are counted down to −12 eV. A shell may have gaps between its marks, so its centre is a mean and needn't be a level. Weight in a distant band can pull a mark far out, and the centre too.", "The shares of the highest filled and the lowest empty state are means over any states that are degenerate with them. Those within 0.3 eV can differ, since a flatter band nearby can outweigh that state.", "The rest of the states lies in shells that aren't named, such as most elements' outer s, or in no orbital, as between the atoms. Most metals' empty p shells aren't projected on, so their neighbours' counts and shares take in part of that weight.", "The d shell of La is wide enough to take in part of the neighbours' states, so its weight in the filled states can be too high.", "The f shell of La is empty in the free atom, so its count is mixed in from other states, and its weight in the filled states depends much on the projection.", "r²SCAN puts the empty f levels of La too low, so their share of the lowest empty states can be too high.", "The remaining notes are on the crystal's structure and ground state.", "The gap in r²SCAN is typically 20 to 30% too narrow, by our tests."], "structure": {"cell": {"a": 9.203, "b": 4.221, "c": 12.517, "beta": 116.62}, "sites": [["La", "4g", 0.1444, 0.2339, 0.4475], ["B", "4g", 0.1072, 0.2862, 0.7043], ["B", "4g", 0.2838, 0.2305, 0.2345], ["B", "4g", 0.4048, 0.2823, 0.8733], ["B", "4g", 0.4157, 0.2081, 0.087], ["O", "2e", 0, 0.8467, 0.25], ["O", "4g", 0.0295, 0.2412, 0.5792], ["O", "4g", 0.1418, 0.3788, 0.2355], ["O", "4g", 0.2755, 0.1185, 0.7644], ["O", "4g", 0.2889, 0.2734, 0.123], ["O", "4g", 0.3407, 0.3085, 0.9607], ["O", "4g", 0.4266, 0.3777, 0.3388], ["O", "4g", 0.4454, 0.1277, 0.5916]], "relaxed_in": "r²SCAN", "starting_structure": "a calculated one from the Materials Project"}, "values": {"filled_shells": {"La 5d": {"electrons_per_atom": 1.0, "centre_eV": -2.82, "lower_mark_eV": -5.8, "upper_mark_eV": -0.9}, "La 4f": {"electrons_per_atom": 0.2, "centre_eV": -1.79, "lower_mark_eV": -4.8, "upper_mark_eV": -0.4}, "B 2p": {"electrons_per_atom": 1.1, "centre_eV": -6.06, "lower_mark_eV": -8.4, "upper_mark_eV": -3.1}, "O 2p": {"electrons_per_atom": 4.9, "centre_eV": -3.51, "lower_mark_eV": -8.1, "upper_mark_eV": -0.8}}, "shares_within_0.3_eV_of_the_valence_band_top_percent": {"O 2p": 92, "La 5d": 3, "La 4f": 2, "the rest": 3}, "shares_within_0.3_eV_of_the_conduction_band_bottom_percent": {"La 4f": 97, "La 5d": 2, "O 2p": 1}, "shares_of_the_highest_filled_state_percent": {"O 2p": 92, "La 5d": 3, "La 4f": 1, "the rest": 3}, "shares_of_the_lowest_empty_state_percent": {"La 4f": 91, "La 5d": 7, "O 2p": 1, "B 2p": 1, "the rest": 1}}, "ground_state": {"method": "r²SCAN", "program": "our DFT code", "energy_above_hull_meV_per_atom": 10, "magnetic_order": "none"}, "run_times": {"this_property": ["Our DFT code, r²SCAN single point with density of states (50 atoms, 54 k-points, 455-point k-mesh for the density of states): 93 s on 16 vCPUs (AMD EPYC)."]}}